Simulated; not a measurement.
{"title": "A matched pair for the selective deposition of Mo: MoO₂Br₂, with no inhibitor, on Mo(110) and on AlN", "precursor": "MoO₂Br₂ [dibromodioxomolybdenum]", "co-reactant": "H₂ [hydrogen]", "series": ["Selective deposition: each precursor, with no inhibitor, on two surfaces. The first is bare Mo(110), and the second is AlN(0001), with NH₂ on three in four of the top Al atoms and NH₃ on the rest", "Selective deposition: MoO₂Br₂ [dibromodioxomolybdenum], with no inhibitor, on two surfaces. The first is bare Mo(110), and the second is each member in turn"], "method": "Plane-wave PAW DFT, on periodic slabs. Learned potentials quenched any glass and proposed the poses and paths, and r²SCAN+rVV10 refined the lowest, so it gives the structures, bond lengths and charges. The other functionals' energies are single points on those structures, with hybrids only where the slab has a gap. A lower pose or path may exist, and only a few sorts of first reaction were searched.", "known_errors": "Such calculations failed our test of whether they predict a measured selectivity. A kinetic rule, which we fixed beforehand, turned their energies into a call of growth on one surface, on the other, or with no selectivity. It was right for 22 of 50 published cases (44%), where always saying “no selectivity” is right for 25. Of the 25 selective cases it got 6 and had 3 backwards, and it called 9 of the other 25 selective. Where all the functionals agreed it was right for 19 of 38. On 24 further cases it got 11, as does that same guess. This tests the slabs, the energies and that rule together, and says nothing of any one energy's accuracy. The simpler comparisons of rates that are given here weren't tested themselves, and neither they nor the methods' agreement should be read as a forecast of whether or where a film grows. Each surface is one small, ideal patch, which is taken to stay as it is. A rate is that of the most reactive site that was found, however scarce, so a face with few such sites can seem as reactive as one with many. Steps, grain boundaries, dirt, later reactions, the precursor's decomposition in the gas and the growth of nuclei are left out, so a ratio of first steps' rates isn't a film's selectivity. This method's transition states missed our check against measurements: r²SCAN+rVV10 put 18 of 19, mostly of small molecules on silicon and metals, lower against the gas than experiments do, and was off by 0.38 eV on average (76% of their mean size, or 3.7 decades in a rate at 250 °C), and rev-vdW-DF2 by 0.30 eV (59%). A second check judged r²SCAN+rVV10's mean errors by pass marks that we fixed beforehand. Its measurements are mostly of small molecules, and its desorptions mostly of weakly bound ones, near 200 K. The 55 free-energy barriers to desorption from metals were 22% off, mostly too high, which passes, but is no better than guessing one value for all (rev-vdW-DF2 was 30% off, mostly too low, and misses). Without Au and Ag r²SCAN+rVV10's error is 32%, which would miss. The 31 on bare oxides and graphite were 18% off, which passes (rev-vdW-DF2 was 29% off, and misses). The 20 prefactors of desorption were 1.5 decades off, mostly too high, which only just passes, but is no better than guessing one value for all. The 16 free-energy barriers to a first reaction on metals were 26% off, mostly too low, which misses (rev-vdW-DF2 was 26% off, mostly too low, and misses). The 14 free-energy barriers to a layer's decomposition on metals were 51% off, mostly too high, which misses, and is no better than guessing one value for all (rev-vdW-DF2 was 50% off, and misses). The worst was four times too high, in a perfect layer that left its fragments no free site, and 3 more layers gave no value. The 10 chances that a precursor reacts at a collision were 4.2 decades off, too high in 8, which misses, and is no better than guessing one value for all (rev-vdW-DF2 was 4.0 decades off, too high in 8, and misses). About half of those references are our estimates from the dose that saturates a face, whereas the calculation is for its best site. The 12 chances that H₂ or CH₄ reacts at a collision with a metal were 1.6 decades off, too high in 12, which passes (rev-vdW-DF2 was 1.0 decades off, too high in 10, and passes). The 43 full layers' densities were 27% off, which misses. On metals the outcome was right for 42 of 43 molecules that react on heating, and 18 of 27 that leave whole, which misses. Another 5 of its slowest cases hadn't ended. No rate was checked for a precursor of Mo, Ru or Hf, on a native oxide, or for any precursor on a layer.", "definitions": "Energies are electronic ones, in eV, with no zero-point term. A binding energy, a top and a reaction energy count from the surface and the molecule apart, and are negative where they lie lower. A reaction's top is its highest saddle, or what stands in for one, and its products may lie higher still. Its barrier is that top above the whole molecule's bound state, as it's given. No barrier was searched between that state and the gas or a path's start, so the desorption barrier is taken as the binding's size. A reaction's values are those of the site where its path was followed, and its product may lie lower at another. A table of the fastest reaction's rates takes each method's own fastest at each temperature. Where an earlier saddle is given, though, it does lie between the gas and the bound state, and the top is the highest after it. A star marks what is bound to the surface, and ·H a molecule or ligand that has taken up a hydrogen.", "rates": {"about": "Rates are by transition-state theory, from each named method's energies on r²SCAN+rVV10's structures, with a value for each temperature. The spread is the range of the methods' logarithms. rev-vdW-DF2 and optB88-vdW are close kin, so their agreement shows little. Gases are ideal, with their translation, rigid rotation, symmetry number and spin. Calculated vibrations are r²SCAN+rVV10's harmonic ones, of the whole molecule and of the surface's light atoms that it engages. A small imaginary one counts as real, and any under 50 cm⁻¹ is raised to that. Estimated vibrations come from a rule of ours, which turns a gas's rigid motions into soft vibrations and is fitted to calculated ones, so their prefactors are only typical ones. On 919 calculated states, most of them outside that fit, it misses the free energy's thermal part by 12% on average (about 13-fold in a rate at 280 °C), and by far more with bulky ligands, so it's shifted to match a like calculated state where there is one. Where H₂ meets a precursor's fragment, the estimate for a top or an added product is instead the median of the like calculated ones, which misses those by 7% on average. Every site is taken to cover 0.2 nm², to match the calculated one, to ignore its neighbours and to trap each molecule that strikes it while it's empty. Desorption follows from that by detailed balance. Where an earlier saddle lies between the gas and the bound molecule, desorption has to cross that too. “At once” marks a constant over kT/h, about 10¹³ s⁻¹, where this theory fails and no spread is given. A reaction's rate is how fast an unreacted site is converted for good, if that were its only reaction. A product can fall back until its by-product leaves, or until a further step uses it up, which is assumed to take a second. Only the time that a site spends unreacted is counted, so a rate can exceed that step's. A reaction with no barrier, whose product lies below the bound molecule, is taken straight from the gas, with no wait as that molecule, so its rate is an upper limit. An H atom that splits off an arriving molecule on a metal is assumed not to return. The rate includes the wait for a molecule, so it can't exceed the collisions, and methods that all reach that limit may still differ on the barrier. Tunnelling, other conformers and a weakly bound molecule's free gliding are left out, so the spread isn't the whole error. These are single steps on an ideal face, and not rates of growth.", "celsius": [250, 400, 550], "pressures_Pa": {"precursor": 10, "co-reactant": 100}}, "surfaces": {"Mo(110)": {"is": "bare Mo(110)", "work_function_eV": {"r²SCAN+rVV10": 4.74}}, "AlN": {"is": "AlN(0001), with NH₂ on three in four of the top Al atoms and NH₃ on the rest", "note": "The slab is undoped, so the field of the crystal's spontaneous polarisation isn't screened by carriers. Its lowest empty level lies at its back, which narrows its gap and can take an adsorbate's electron.", "slab's_band_edges_from_the_vacuum_eV": {"r²SCAN+rVV10": {"highest_filled": -5.23, "lowest_empty": -2.35}, "HSE06-D3(BJ)": {"highest_filled": -5.87, "lowest_empty": -2.41}}}}, "precursor_on_the_clean_surfaces": {"Mo(110)": {"cell": "1.12 nm², 64 atoms before the gas, 3×3 k-points and 540 eV", "doubts": ["Some of these results are doubtful; see the notes after them."], "whole_molecule": {"held_by": "4 bonds between its Mo and the face's Mo, 5 bonds between its O and the face's Mo and 5 bonds between its Br and the face's Mo", "shortest_distances_Å": {"its Mo to the face's Mo": 2.29, "its O to the face's Mo": 2.05, "its Br to the face's Mo": 2.72}, "its_most_stretched_bond": "Mo–O, by 23%", "bader_charge_of_the_bound_molecule_e": -2.35, "binding_energy_eV": {"r²SCAN+rVV10": -5.66, "rev-vdW-DF2": -5.09, "optB88-vdW": -5.04, "spread": "0.62 eV (11%)"}, "vibrations": "calculated", "desorption": {"log10_prefactor_per_second_at_400_C": 18.0, "log10_rate_constant_per_second": {"r²SCAN+rVV10": [-35.5, -23.5, -16.0], "rev-vdW-DF2": [-30.0, -19.3, -12.5], "optB88-vdW": [-29.5, -18.9, -12.2], "spread": [6.0, 4.6, 3.8]}}}, "fastest_reaction_by_r²SCAN+rVV10_at_400_C": {"equation": "MoO₂Br₂ → MoBr* + O* + O* + Br*, in which further bonds part too", "doubts": ["Some of these results are doubtful; see the notes after them."], "sort": "scission of its Mo–Br bond", "bader_charge_of_the_gas's_atoms_at_its_end_e": -2.98, "reaction_energy_eV": {"r²SCAN+rVV10": -6.62, "rev-vdW-DF2": -5.99, "optB88-vdW": -5.91, "spread": "0.71 eV (11%)"}, "vibrations": "calculated", "notes_on_the_results": {"doubts": ["No barrier was found on the path to its product, so its rate is an upper limit.", "Bonds other than its own changed too, and the energies include that.", "Its reaction energy is that of a lower form of the product, to which no way was calculated."]}}, "log10_rate_of_the_fastest_reaction_per_site_per_second": {"r²SCAN+rVV10": [4.1, 4.1, 4.0], "rev-vdW-DF2": [4.1, 4.1, 4.0], "optB88-vdW": [4.1, 4.1, 4.0], "spread": [0.0, 0.0, 0.0]}, "other_reactions": [{"equation": "MoO₂Br₂ → MoOBr₂* + O*", "doubts": ["Some of these results are doubtful; see the notes after them."], "r²SCAN+rVV10": {"top_eV": -5.58, "reaction_energy_eV": -6.07}, "notes_on_the_results": {"doubts": ["At 400 °C its product mostly falls back.", "Its saddle is DFT's version of a proposed path's top, and wasn't joined to the reactants and the product, so a higher one may lie on the way."]}}], "notes_on_the_results": {"doubts": ["The bound molecule has a bond far longer than in the gas (Mo–O, by 23%), so it's only loosely called whole."]}}, "AlN": {"cell": "1.00 nm², 144 atoms before the gas, 1×1 k-points and 540 eV", "doubts": ["Some of these results are doubtful; see the notes after them."], "whole_molecule": {"held_by": "1 bond between its Mo and the face's N and 3 hydrogen bonds between its O and the face's H", "shortest_distances_Å": {"its Mo to the face's N": 1.83, "its O to the face's H": 1.64}, "its_most_stretched_bond": "Mo–Br, by 13%", "bader_charge_of_the_bound_molecule_e": -0.74, "binding_energy_eV": {"r²SCAN+rVV10": -0.94, "rev-vdW-DF2": -0.73, "optB88-vdW": -0.85, "HSE06-D3(BJ)": -1.26, "ωB97M-V": -0.82, "spread": "0.53 eV (56%)"}, "vibrations": "calculated"}, "fastest_reaction_by_r²SCAN+rVV10_at_400_C": {"equation": "N–H* + MoO₂Br₂ → N–MoO₂Br* + HBr", "sort": "exchange of its Br with the face's N–H", "lengths_at_its_top_Å": {"N–H, parting": 1.35, "Mo–Br, parting": 2.57, "Mo–N, forming": 2.2}, "barrier_eV": {"r²SCAN+rVV10": 0.69, "rev-vdW-DF2": 0.66, "optB88-vdW": 0.68, "HSE06-D3(BJ)": 0.84, "ωB97M-V": 0.73, "spread": "0.18 eV (26%)"}, "top_eV": {"r²SCAN+rVV10": -0.25, "rev-vdW-DF2": -0.06, "optB88-vdW": -0.17, "HSE06-D3(BJ)": -0.42, "ωB97M-V": -0.1, "spread": "0.36 eV (144%)"}, "reaction_energy_with_the_by_product_in_the_gas_eV": {"r²SCAN+rVV10": 0.28, "rev-vdW-DF2": 0.35, "optB88-vdW": 0.25, "HSE06-D3(BJ)": 0.07, "ωB97M-V": 0.23, "spread": "0.28 eV (100%)"}, "the_same_with_the_product_settled_to_a_lower_form_which_the_rates_do_not_use_eV": {"r²SCAN+rVV10": -0.23, "rev-vdW-DF2": -0.15, "optB88-vdW": -0.23, "HSE06-D3(BJ)": -0.52, "ωB97M-V": -0.25, "spread": "0.37 eV (161%)"}, "desorption_barrier_of_the_by_product_eV": {"r²SCAN+rVV10": 0.72, "rev-vdW-DF2": 0.6, "optB88-vdW": 0.64, "HSE06-D3(BJ)": 0.77, "ωB97M-V": 0.6, "spread": "0.17 eV (24%)"}, "vibrations": "calculated", "log10_prefactor_per_second_at_400_C": 13.7, "notes_on_the_results": {"doubts": ["At its path's end the HBr has given its proton to another atom, so its desorption energy includes its forming again."]}}, "log10_rate_of_the_fastest_reaction_per_site_per_second": {"r²SCAN+rVV10": [0.4, 0.4, 0.2], "rev-vdW-DF2": [-0.8, -0.8, -0.9], "optB88-vdW": [0.2, 0.0, -0.2], "HSE06-D3(BJ)": [2.3, 1.8, 1.3], "ωB97M-V": [-0.4, -0.6, -0.7], "spread": [3.1, 2.6, 2.2]}, "other_reactions": [{"equation": "N–H* + MoO₂Br₂ → N–MoOBr₂(OH)*", "doubts": ["Some of these results are doubtful; see the notes after them."], "r²SCAN+rVV10": {"top_eV": -0.65, "reaction_energy_eV": -0.99}, "notes_on_the_results": {"doubts": ["At 400 °C its product mostly falls back.", "Another proposed path, which might be lower, came to nothing in DFT.", "Its path starts from a form in which a proton has moved. The one way there that DFT traced has a saddle above the rest of its path, at about -0.09 eV in r²SCAN+rVV10. The bound molecule lies behind that too, so it counts in the rate from the gas, but not in the barrier from there. Another way might be lower.", "Its reaction energy is that of a lower form of the product, to which no way was calculated."]}}, {"equation": "MoO₂Br₂ → MoO₂Br₂*, with new covalent bonds", "no_result": "DFT followed it, but its top, its product or its rate was unsound, so its values are left out. As calculated it wasn't clearly faster than those that are given, though it might be."}], "notes_on_the_results": {"doubts": ["3 of the face's protons moved to, or well towards, another atom under the bound molecule. The binding includes that, and no barrier to it was searched for."]}}}, "co_reactant_on_the_clean_surface": {"Mo(110)": {"cell": "1.12 nm², 64 atoms before the gas, 3×3 k-points and 510 eV", "whole_molecule": {"held_by": "2 bonds between its H and the face's Mo", "shortest_distances_Å": {"its H to the face's Mo": 1.88}, "its_most_stretched_bond": "H–H, by 17%", "bader_charge_of_the_bound_molecule_e": -0.17, "binding_energy_eV": {"r²SCAN+rVV10": -0.5, "rev-vdW-DF2": -0.4, "optB88-vdW": -0.35, "spread": "0.15 eV (30%)"}, "vibrations": "calculated", "desorption": {"log10_prefactor_per_second_at_400_C": 14.4, "log10_rate_constant_per_second": {"r²SCAN+rVV10": [10.2, 11.2, 11.7], "rev-vdW-DF2": [11.1, 11.9, 12.3], "optB88-vdW": [11.6, 12.3, 12.6], "spread": [1.4, 1.1, 0.9]}}}, "fastest_reaction_by_r²SCAN+rVV10_at_400_C": {"equation": "H₂ → H* + H*", "doubts": ["Some of these results are doubtful; see the notes after them."], "sort": "scission of its H–H bond", "lengths_at_its_top_Å": {"H–H, parting": 1.06}, "bader_charge_of_the_gas's_atoms_at_its_end_e": -0.98, "barrier_eV": {"r²SCAN+rVV10": 0.05, "rev-vdW-DF2": 0.07, "optB88-vdW": 0.08, "spread": "0.03 eV"}, "top_eV": {"r²SCAN+rVV10": -0.45, "rev-vdW-DF2": -0.34, "optB88-vdW": -0.27, "spread": "0.18 eV (40%)"}, "reaction_energy_eV": {"r²SCAN+rVV10": -1.62, "rev-vdW-DF2": -1.41, "optB88-vdW": -1.33, "spread": "0.29 eV (18%)"}, "vibrations": "calculated", "log10_prefactor_per_second_at_400_C": 13.0, "notes_on_the_results": {"doubts": ["By r²SCAN+rVV10 at 400 °C its H could return within a second, so its rate holds only if that H is carried off."]}}, "log10_rate_of_the_fastest_reaction_per_site_per_second": {"r²SCAN+rVV10": [6.2, 6.2, 6.1], "rev-vdW-DF2": [6.2, 6.1, 6.0], "optB88-vdW": [6.2, 6.0, 5.9], "spread": [0.0, 0.2, 0.2]}}}, "co_reactant_on_what_the_precursor_leaves_at_250_C": {"AlN": {"the_fragment": "It's the product of N–H* + MoO₂Br₂ → N–MoO₂Br* + HBr. The fragment is taken as given. By r²SCAN+rVV10 at 250 °C and 10 Pa it forms at 10^0.4 s⁻¹ for each site. That first reaction has doubts of its own. An atom that is called the face's may be the fragment's.", "cell": "1.00 nm², 147 atoms before the gas, 1×1 k-points and 540 eV", "whole_molecule": {"held_by": "no bond or hydrogen bond, going by distances", "shortest_distances_Å": {"its H to the face's O": 2.61}, "bader_charge_of_the_bound_molecule_e": 0.0, "binding_energy_eV": {"r²SCAN+rVV10": -0.08, "rev-vdW-DF2": -0.08, "optB88-vdW": -0.11, "HSE06-D3(BJ)": -0.1, "ωB97M-V": -0.09, "spread": "0.03 eV"}, "vibrations": "calculated", "desorption": {"log10_prefactor_per_second_at_400_C": 12.4, "log10_rate_constant_per_second": {"r²SCAN+rVV10": [12.7, 12.7, 12.6], "rev-vdW-DF2": [12.7, 12.7, 12.6], "optB88-vdW": [12.5, 12.5, 12.5], "HSE06-D3(BJ)": [12.6, 12.6, 12.5], "ωB97M-V": [12.6, 12.6, 12.5], "spread": [0.2, 0.2, 0.1]}}}, "fastest_reaction_by_r²SCAN+rVV10_at_400_C": {"equation": "MoO₂Br* + H₂ → MoHO₂* + HBr", "doubts": ["Where a top has no imaginary vibration, its softest one is taken as the reaction's.", "Some of these results are doubtful; see the notes after them."], "sort": "transfer of its hydrogen to the fragment's Br", "lengths_at_its_top_Å": {"H–H, parting": 1.58, "Mo–Br, parting": 2.85, "Mo–H, forming": 1.84}, "barrier_eV": {"r²SCAN+rVV10": 1.46, "rev-vdW-DF2": 1.48, "optB88-vdW": 1.56, "HSE06-D3(BJ)": 1.41, "ωB97M-V": 1.66, "spread": "0.25 eV (17%)"}, "top_eV": {"r²SCAN+rVV10": 1.38, "rev-vdW-DF2": 1.4, "optB88-vdW": 1.45, "HSE06-D3(BJ)": 1.31, "ωB97M-V": 1.57, "spread": "0.26 eV (19%)"}, "reaction_energy_with_the_by_product_in_the_gas_eV": {"r²SCAN+rVV10": 1.53, "rev-vdW-DF2": 1.44, "optB88-vdW": 1.51, "HSE06-D3(BJ)": 1.45, "ωB97M-V": 1.32, "spread": "0.21 eV (14%)"}, "vibrations": "calculated", "log10_prefactor_per_second_at_400_C": 9.2, "notes_on_the_results": {"doubts": ["Its top has no imaginary vibration among the atoms that were moved, so it's very flat, or needs more of the face to move.", "At its path's end the HBr has given its proton to another atom, so its desorption energy includes its forming again."]}}, "log10_rate_of_the_fastest_reaction_per_site_per_second": {"r²SCAN+rVV10": [-11.6, -8.4, -6.4], "rev-vdW-DF2": [-11.8, -8.6, -6.5], "optB88-vdW": [-12.4, -9.0, -6.9], "HSE06-D3(BJ)": [-10.9, -7.9, -6.0], "ωB97M-V": [-13.5, -9.9, -7.6], "spread": [2.6, 2.0, 1.6]}, "other_reactions": [{"equation": "MoO₂Br* + H₂ → MoHOBr(OH)*", "r²SCAN+rVV10": {"top_eV": 1.44, "reaction_energy_eV": 0.74}, "notes_on_the_results": {"doubts": ["At 400 °C its product mostly falls back."]}}]}}, "comparison": {"about": "These are calculated steps on ideal slabs, and no forecast of whether or where a film grows, even where the methods agree. A rule that we built on such steps called 22 of 50 published cases of selective deposition rightly (44%), where always saying “no selectivity” gets 25. What follows comes from the same states as the rates above. The precursor's uptake is how often an empty site gains it for at least a second. Where the bound molecule stays that long, every collision is assumed to count, less any that a calculated saddle before that state turns back. Otherwise it's the collisions times the chance of its likeliest reaction that leaves its central atom there. It has a range where a product can fall back or carry that atom off, or where the whole molecule, if it ignored its neighbours, would fill most sites but leaves within a second, as the further step that uses that state up takes a second or no time. Where r²SCAN+rVV10 has a by-product leave within that second, its calculated exit is the further step, and gives no range.", "log10_of_the_precursor's_uptake_on_Mo(110)_over_that_on_AlN": {"r²SCAN+rVV10": [3.7, 3.7, 3.8], "rev-vdW-DF2": [4.9, 4.9, 4.9], "optB88-vdW": [3.9, 4.1, 4.2], "spread": [1.2, 1.2, 1.1]}, "at_400_C": "By r²SCAN+rVV10, on Mo(110) the precursor binds by 5.7 eV and stays, and is assumed to be taken up at every collision, which is an upper limit, as any barrier on its way in is left out. On Mo(110) its bound state already has a bond far longer than in the gas, and so is partly reacted. On AlN the precursor is taken up by reacting (N–H* + MoO₂Br₂ → N–MoO₂Br* + HBr), at about 10^0 s⁻¹. Its calculated uptake is at least tenfold faster on Mo(110) by all 3 methods. It's over 1 s⁻¹ on both by r²SCAN+rVV10."}, "run_times": {"about": "Measured hours of all the calculations that this pair draws on, most of which other records share. A card is a GPU.", "programs": ["dft", "dft", "PET-MAD-S 1.6.0", "simple-dftd3 1.7"], "r²SCAN+rVV10": {"core_hours": 488.4, "card_hours": 0.01}, "rev-vdW-DF2": {"core_hours": 28.51}, "optB88-vdW": {"core_hours": 27.6}, "HSE06-D3(BJ)": {"core_hours": 25.69}, "ωB97M-V": {"core_hours": 63.76, "card_hours": 0.01}, "searches, and other runs": {"core_hours": 178.67, "card_hours": 0.16}}}